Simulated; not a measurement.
{"formula": "Ba2CeSnO6", "space_group": "Fm-3m", "property": "Bader charges", "method": {"name": "r²SCAN, with Bader's analysis of the density", "program": "our DFT code", "known_error": "In our tests on over 100 crystals, our DFT code's and VASP's mean charges of an element differed by 0.01 e in the median, and by about 0.3 e at most, in perchlorates, where our DFT code's match a calculation with all the electrons."}, "notes": ["A Bader charge is not an oxidation state: in a salt it's usually smaller, and in an alloy it also counts how the atoms share the space.", "Our own script averages the atoms' charges, and gives any maximum of the density on a bond between two like atoms of a non-metal or metalloid to those atoms.", "The values leave out spin–orbit coupling.", "The remaining notes are on the crystal's structure and ground state.", "The gap in r²SCAN is typically 20 to 30% too narrow, by our tests."], "values": {"mean_charges_e": {"Ba": 1.59, "Ce": 2.32, "Sn": 2.54, "O": -1.34}, "mean_basin_volumes_Å3": {"Ba": 23.6, "Ce": 14.8, "Sn": 9.7, "O": 14.3}}, "structure": {"cell": {"a": 8.571}, "sites": [["Ba", "8c", 0.25, 0.25, 0.25], ["Ce", "4a", 0, 0, 0], ["Sn", "4b", 0.5, 0.5, 0.5], ["O", "24e", 0.259, 0, 0]], "relaxed_in": "r²SCAN", "starting_structure": "a calculated one from the Alexandria database"}, "ground_state": {"method": "r²SCAN", "program": "our DFT code", "energy_above_hull_meV_per_atom": 0, "magnetic_order": "none"}, "run_times": {"this_property": ["Our DFT code, r²SCAN single point with Bader charges (10 atoms, 6×6×6 k-mesh): 7 s on 4 vCPUs (Intel Xeon)."]}}